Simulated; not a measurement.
{"formula": "Ca2MgN2", "space_group": "P2_1/c", "property": "dielectric response", "method": {"name": "r²SCAN perturbation theory, at 0 K", "program": "dft", "known_error": "In our tests against measurements, in r²SCAN, electronic permittivities of main-group and closed-shell compounds were typically 4% too high (65 crystals), and static ones under 20 were 4% off (85, mostly measured at room temperature)."}, "notes": ["The indices and the reflectance, at normal incidence, hold well below the gap and above the vibrations, and the polarisability is by Clausius and Mossotti's relation. A single permittivity is a mean over directions, and the single index and the reflectance follow from the mean electronic permittivity. The principal indices are listed lowest first, and the birefringence is their spread.", "Tensors have x along a and y in the plane of a and b, and a Born tensor is that of the atom at its site's listed position, with a row for each direction of the field. An element's sites are numbered in the structure's order.", "The listed frequencies are harmonic, at Γ and transverse, with each degenerate set given once. Stability away from Γ wasn't calculated.", "The remaining notes are on the crystal's structure and ground state.", "The gap in r²SCAN is typically 20 to 30% too narrow, by our tests."], "caution": "Some of these results are doubtful; see the notes after them.", "values": {"static_permittivity": 13.1, "electronic_permittivity": 5.45, "ionic_permittivity": 7.67, "refractive_index": 2.33, "principal_refractive_indices": [2.279, 2.308, 2.415], "birefringence": 0.137, "reflectance_below_the_gap": 0.16, "electronic_polarisability_Å3_per_formula_unit": 11.2, "static_permittivity_tensor": [[14.5, 0, -0.2], [0, 13.0, 0], [-0.2, 0, 11.9]], "electronic_permittivity_tensor": [[5.76, 0, -0.2], [0, 5.33, 0], [-0.2, 0, 5.26]], "born_charges_e": [{"site": "Ca1", "mean": 2.07, "tensor": [[2.09, 0.01, 0.04], [0.08, 2.1, 0.15], [0.16, 0.28, 2.02]]}, {"site": "Ca2", "mean": 2.07, "tensor": [[2.11, 0.18, 0.06], [0, 2.04, 0.13], [0.01, 0.11, 2.05]]}, {"site": "Mg", "mean": 1.63, "tensor": [[1.59, -0.22, -0.04], [-0.05, 1.69, -0.11], [-0.12, -0.03, 1.61]]}, {"site": "N1", "mean": -2.89, "tensor": [[-2.92, -0.19, -0.01], [-0.14, -2.94, 0.01], [-0.06, 0.12, -2.79]]}, {"site": "N2", "mean": -2.88, "tensor": [[-2.87, 0.24, -0.05], [0.2, -2.89, -0.14], [0.01, -0.02, -2.9]]}], "infrared_active_frequencies_cm-1": [115, 132, 162, 186, 199, 207, 209, 240, 251, 259, 290, 293, 325, 329, 335, 354, 360, 370, 377, 390, 391, 423, 442, 463, 472, 526, 533], "permittivity_that_each_adds": [0.15, 0.14, 0.08, 0.04, 0.01, 0.09, 0.01, 0.2, 0.3, 0.02, 1.24, 0.59, 0.23, 0.47, 0.02, 0.01, 0.18, 0.2, 0.55, 0.74, 0.75, 0.92, 0.19, 0.21, 0.29, 0.0, 0.03], "other_optical_frequencies_cm-1": [107, 128, 161, 165, 173, 206, 215, 219, 233, 255, 272, 282, 297, 312, 316, 326, 346, 352, 364, 369, 375, 394, 404, 420, 440, 451, 463, 509, 513, 523], "highest_polar_longitudinal_frequency_cm-1": 598}, "structure": {"cell": {"a": 6.273, "b": 8.143, "c": 6.187, "beta": 97.3}, "sites": [["Ca", "4e", 0.0682, 0.1326, 0.1973], ["Ca", "4e", 0.3343, 0.6326, 0.9464], ["Mg", "4e", 0.3732, 0.1132, 0.8865], ["N", "4e", 0.2715, 0.5938, 0.558], ["N", "4e", 0.2793, 0.1577, 0.5504]], "relaxed_in": "r²SCAN", "starting_structure": "a calculated one from the Materials Project"}, "ground_state": {"method": "r²SCAN", "program": "dft", "energy_above_hull_meV_per_atom": 61, "magnetic_order": "none"}, "notes_on_the_results": {"notes": ["The k-mesh may be coarse for the vibrations. It wasn't refined further, since a small error in their forces would change the static permittivity by under 4%.", "Of the 7.67 that the ions add to the mean permittivity, 1.24 comes from the vibration at 290 cm⁻¹ (kinetic energy 47% Ca, 37% N and 16% Mg), 0.92 from that at 423 cm⁻¹ (62% N and 37% Mg) and 0.75 from that at 391 cm⁻¹ (64% N and 32% Mg). The lowest vibration that adds 0.1 or more is at 115 cm⁻¹ (67% Ca, 18% Mg and 15% N), and adds 0.15. The polar vibrations' mean frequency, weighted by what each adds and taken over inverse squares, is 295 cm⁻¹.", "The lowest optical vibration's kinetic energy is 74% Ca, 14% Mg and 11% N, and the highest one's 79% N and 17% Mg.", "The structure's symmetry forbids piezoelectricity."]}, "run_times": {"this_property": ["r²SCAN DFPT Γ-point phonons, permittivity and Born charges with their ground state (20 atoms, 60 k-points, further k-points of its own for the field's response): 2.0 min on 16 vCPUs (Intel Xeon)."]}}